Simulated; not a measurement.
{"formula": "Zn2In2S5", "space_group": "R3m", "property": "cell", "units": {"volume": "Å³ per atom", "a": "Å", "c": "Å"}, "notes": ["A calculated cell leaves out zero-point and thermal expansion, unless its method names them.", "The starting structure is a calculated one from the Materials Project, with 9 atoms in the primitive cell.", "A method without structure_from relaxed the crystal itself. Its time sums all of its runs on this crystal, with any search of magnetic orders. A method with structure_from starts from that ground state, whose runs its time leaves out, and so does one with relaxed_again_from, which then relaxes the crystal by its own method. Runs on elements and free atoms, which many crystals share, are mostly left out too. Machines differ, so like runs' times can differ severalfold. K-points are counted before symmetry."], "calculated": {"the local density approximation": [{"method": "LDA", "program": "our DFT code", "values": {"volume": 20.89, "a": 3.814, "c": 44.795}, "vCPU_hours": 0.061, "longest_run": "Our DFT code, LDA relaxation (9 atoms, 200 k-points, 8 steps): 13 s on 4 vCPUs (AMD EPYC)"}], "GGAs": [{"method": "AM05", "program": "VASP 6.6.1", "values": {"volume": 21.85, "a": 3.866, "c": 45.582}}, {"method": "BLYP", "program": "our DFT code", "values": {"volume": 24.54, "a": 3.997, "c": 47.89}, "vCPU_hours": 0.21, "longest_run": "Our DFT code, BLYP relaxation (9 atoms, 200 k-points, 11 steps): 21 s on 4 vCPUs (AMD EPYC)"}, {"method": "PBE", "program": "VASP 6.6.1", "values": {"volume": 22.87, "a": 3.921, "c": 46.377}}, {"method": "PBE", "program": "our DFT code", "values": {"volume": 22.84, "a": 3.919, "c": 46.352}, "vCPU_hours": 0.2, "longest_run": "Our DFT code, PBE relaxation (9 atoms, 200 k-points, 9 steps): 18 s on 4 vCPUs (AMD EPYC)"}, {"method": "PBEsol", "program": "our DFT code", "values": {"volume": 21.59, "a": 3.855, "c": 45.286}, "vCPU_hours": 0.063, "longest_run": "Our DFT code, PBEsol relaxation (9 atoms, 200 k-points, 7 steps): 12 s on 4 vCPUs (AMD EPYC)"}, {"method": "PBEsol", "program": "VASP 6.6.1", "values": {"volume": 21.59, "a": 3.855, "c": 45.295}}, {"method": "revPBE", "program": "our DFT code", "values": {"volume": 23.69, "a": 3.953, "c": 47.262}, "vCPU_hours": 0.47, "longest_run": "Our DFT code, revPBE single point with band energies (9 atoms, 200 k-points, bands at 438 k-points): 80 s on 16 vCPUs (Intel Xeon)"}, {"method": "RPBE", "program": "our DFT code", "values": {"volume": 24.06, "a": 3.965, "c": 47.715}, "vCPU_hours": 0.17, "longest_run": "Our DFT code, RPBE relaxation (9 atoms, 200 k-points, 10 steps): 21 s on 4 vCPUs (AMD EPYC)"}], "GGAs with dispersion forces": [{"method": "BEEF-vdW", "program": "VASP 6.6.1", "values": {"volume": 23.2, "a": 3.936, "c": 46.68}}, {"method": "optB86b-vdW", "program": "VASP 6.6.1", "values": {"volume": 22.12, "a": 3.882, "c": 45.773}}, {"method": "optB88-vdW", "program": "VASP 6.6.1", "values": {"volume": 22.55, "a": 3.906, "c": 46.083}}, {"method": "PBE+D3", "program": "our DFT code", "values": {"volume": 21.82, "a": 3.871, "c": 45.413}, "vCPU_hours": 0.064, "longest_run": "Our DFT code, PBE+D3 relaxation (9 atoms, 200 k-points, 7 steps): 14 s on 4 vCPUs (AMD EPYC)"}, {"method": "rev-vdW-DF2", "program": "VASP 6.6.1", "values": {"volume": 22.22, "a": 3.887, "c": 45.843}}, {"method": "revPBE+D3", "program": "our DFT code", "values": {"volume": 21.5, "a": 3.852, "c": 45.189}, "vCPU_hours": 0.068, "longest_run": "Our DFT code, revPBE+D3 relaxation (9 atoms, 200 k-points, 8 steps): 17 s on 4 vCPUs (AMD EPYC)"}, {"method": "rVV10", "program": "VASP 6.6.1", "values": {"volume": 22.89, "a": 3.929, "c": 46.231}}, {"method": "vdW-DF-cx", "program": "VASP 6.6.1", "values": {"volume": 21.77, "a": 3.862, "c": 45.523}}, {"method": "vdW-DF2", "program": "VASP 6.6.1", "values": {"volume": 24.63, "a": 4.019, "c": 47.543}}, {"method": "vdW-DF3-opt2", "program": "VASP 6.6.1", "values": {"volume": 22.07, "a": 3.879, "c": 45.721}}], "meta-GGAs": [{"method": "LAK", "program": "VASP 6.6.1", "values": {"volume": 22.97, "a": 3.938, "c": 46.194}}, {"method": "MS2", "program": "VASP 6.6.1", "values": {"volume": 21.99, "a": 3.869, "c": 45.793}}, {"method": "revTPSS", "program": "VASP 6.6.1", "values": {"volume": 22.17, "a": 3.886, "c": 45.758}}, {"method": "r²SCAN", "program": "our DFT code", "values": {"volume": 22.13, "a": 3.882, "c": 45.786}, "vCPU_hours": 0.1, "longest_run": "Our DFT code, r²SCAN single point with band energies (9 atoms, 128 k-points, bands at 88 k-points): 15 s on 4 vCPUs (AMD EPYC)"}, {"method": "r²SCAN", "program": "VASP 6.6.1", "values": {"volume": 22.12, "a": 3.882, "c": 45.757}}, {"method": "r²SCAN", "program": "ABINIT 10.8.3", "values": {"volume": 22.14, "a": 3.884, "c": 45.769}}, {"method": "r²SCAN+D3", "program": "our DFT code", "values": {"volume": 21.74, "a": 3.862, "c": 45.434}, "vCPU_hours": 0.096, "longest_run": "Our DFT code, r²SCAN+D3 relaxation (9 atoms, 121 k-points, 9 steps): 16 s on 4 vCPUs (AMD EPYC)"}, {"method": "r²SCAN+D4", "program": "our DFT code", "values": {"volume": 21.84, "a": 3.868, "c": 45.514}, "vCPU_hours": 0.091, "longest_run": "Our DFT code, r²SCAN+D4 relaxation (9 atoms, 121 k-points, 7 steps): 14 s on 4 vCPUs (AMD EPYC)"}, {"method": "r²SCAN+rVV10", "program": "our DFT code", "values": {"volume": 21.79, "a": 3.864, "c": 45.492}, "vCPU_hours": 0.17, "longest_run": "Our DFT code, r²SCAN+rVV10 relaxation (9 atoms, 121 k-points, 8 steps): 13 s on 16 vCPUs (AMD EPYC)"}, {"method": "SCAN", "program": "VASP 6.6.1", "values": {"volume": 21.96, "a": 3.871, "c": 45.683}}], "hybrid functionals": [{"method": "B3LYP", "program": "our DFT code", "values": {"volume": 23.55, "a": 3.953, "c": 46.991}, "vCPU_hours": 1.7, "longest_run": "Our DFT code, B3LYP relaxation (9 atoms, 128 k-points, 7 steps): 2.4 min on 16 vCPUs (Intel Xeon)"}, {"method": "HSE06", "program": "our DFT code", "values": {"volume": 22.29, "a": 3.897, "c": 45.756}, "vCPU_hours": 0.63, "longest_run": "Our DFT code, HSE06 relaxation (9 atoms, 49 k-points, 6 steps): 58 s on 16 vCPUs (AMD EPYC)"}, {"method": "HSE06", "program": "VASP 6.6.1", "values": {"volume": 22.28, "a": 3.897, "c": 45.742}}, {"method": "HSE06+D3", "program": "our DFT code", "values": {"volume": 21.3, "a": 3.848, "c": 44.845}, "vCPU_hours": 0.47, "longest_run": "Our DFT code, HSE06+D3 relaxation (9 atoms, 49 k-points, 8 steps): 37 s on 16 vCPUs (AMD EPYC)"}, {"method": "HSEsol", "program": "our DFT code", "values": {"volume": 21.5, "a": 3.856, "c": 45.089}, "vCPU_hours": 1.6, "longest_run": "Our DFT code, HSEsol relaxation (9 atoms, 49 k-points, 9 steps): 4.8 min on 16 vCPUs (Intel Xeon)"}, {"method": "PBE0", "program": "our DFT code", "values": {"volume": 22.23, "a": 3.893, "c": 45.729}, "vCPU_hours": 0.56, "longest_run": "Our DFT code, PBE0 relaxation (9 atoms, 49 k-points, 7 steps): 44 s on 16 vCPUs (AMD EPYC)"}, {"method": "r²SCAN0", "program": "our DFT code", "values": {"volume": 21.95, "a": 3.876, "c": 45.557}, "vCPU_hours": 0.53, "longest_run": "Our DFT code, r²SCAN0 relaxation (9 atoms, 49 k-points, 8 steps): 43 s on 16 vCPUs (AMD EPYC)"}, {"method": "r²SCANh", "program": "our DFT code", "values": {"volume": 22.06, "a": 3.88, "c": 45.679}, "vCPU_hours": 0.47, "longest_run": "Our DFT code, r²SCANh relaxation (9 atoms, 49 k-points, 7 steps): 39 s on 16 vCPUs (AMD EPYC)"}]}, "without_a_value": [{"methods": ["r²SCAN-L in VASP"], "why": "Our set-up doesn't run it."}, {"methods": ["OFR2 in VASP"], "why": "Our set-up doesn't run it."}]}